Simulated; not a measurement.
{"formula": "Sc2(TeO3)3", "space_group": "Pnma", "property": "spin–orbit splittings at the band edges", "method": {"name": "r²SCAN with spin–orbit coupling", "program": "dft", "known_error": "In our tests on 11 semiconductors with no atom heavier than tellurium, r²SCAN's split-off energies were typically 5% under the measured ones (in Carrier and Wei, arXiv:cond-mat/0403409), while its gaps are usually too narrow, and its spin splittings have had only one test against measurement (Sakano et al., arXiv:1205.3005)."}, "notes": ["The bands, and so the gap, were made self-consistent with spin–orbit coupling, with no atom moved.", "The crystal has an inversion, which with time reversal keeps every level twofold, so no band's spins are split.", "The remaining notes are on the crystal's structure and ground state.", "The gap in r²SCAN is typically 20 to 30% too narrow, by our tests."], "structure": {"cell": {"a": 8.037, "b": 18.213, "c": 5.398}, "sites": [["Sc", "8d", 0.1854, 0.0637, 0.2094], ["Te", "4c", 0.1488, 0.25, 0.2732], ["Te", "8d", 0.135, 0.6292, 0.1882], ["O", "4c", 0.3533, 0.25, 0.45], ["O", "8d", 0.0626, 0.5716, 0.9038], ["O", "8d", 0.1513, 0.1227, 0.5371], ["O", "8d", 0.182, 0.5407, 0.3794], ["O", "8d", 0.2058, 0.1719, 0.0538]], "relaxed_in": "r²SCAN", "starting_structure": "a guess, made by putting other elements into another crystal's structure, and relaxing or resizing it with learned potentials"}, "values": {"r²SCAN_gap_without_the_coupling_eV": 3.76, "r²SCAN_gap_with_the_coupling_eV": 3.69, "valence_top_at": "Γ", "conduction_bottom_at": "Γ", "valence_spin_splitting_meV": 0, "valence_spin_splitting_coefficient_α_eV_Å": 0, "conduction_spin_splitting_meV": 0, "conduction_spin_splitting_coefficient_α_eV_Å": 0}, "ground_state": {"method": "r²SCAN", "program": "dft", "energy_above_hull_meV_per_atom": 0, "magnetic_order": "none"}, "notes_on_the_results": {"notes": ["Without the coupling, neither edge is a threefold level that lies clear of the other bands, so no split-off energy is given."]}, "run_times": {"this_property": ["r²SCAN+SOC single point with band energies (56 atoms, 12 k-points, with a search for the band edges over many further k-points): 90 s on 16 vCPUs (Intel Xeon)."]}}